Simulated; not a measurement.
{"formula": "CeCoIn5", "space_group": "P4/mmm", "property": "surface energy and work function", "of": {"face": "(1 1 2)", "termination": "2 In, with CeCoIn at 0.29 Å beneath it as cut"}, "method": {"name": "r²SCAN on a slab", "program": "dft", "known_error": "In our r²SCAN tests on four faces of Fe and Ni, work functions were 0.25 to 1.0 eV too low, and Fe's mean surface energy matched measurement; other magnets' are untested."}, "notes": ["The slab was started in the crystal's magnetic order, and no other was tried at the face.", "Its f electrons can settle in other orbitals than the crystal's, which isn't checked directly. In our tests that moved a metal's surface energy by about 0.1 J/m², and made an oxide's far too high.", "The surface stress is rough: in our test on one face of a metal, it went from 0.8 to 1.9 N/m with the mesh and the thickness.", "The moments are sizes, for each element's outermost atoms, however deep those lie. Each is within a sphere whose radius is about 0.4 of its atom's shortest bond, so a change in that bond at the face changes the value by that alone.", "The cut breaks 15.3 In–In (2.86 to 3.28 Å), 9.2 Ce–In (3.28 Å) and 6.1 Co–In (2.72 Å) bonds per nm², for the two new faces together.", "The slab is bare and stoichiometric. A learned potential (PET-OMat) chose its cut and starting positions, from which r²SCAN relaxed it. A reconstruction may have been missed, and no other thickness was tried.", "The remaining notes are on the crystal's structure and ground state.", "r²SCAN leaves the 4f electron of trivalent Ce at the Fermi level, which can make an insulator a metal. A partly filled 4f shell has several states in r²SCAN, and a calculation can end in one that is up to 0.1 eV per atom above the lowest.", "r²SCAN can give a metal moments that are too large, or that the real one lacks, and can choose the wrong order."], "caution": "Some of these results are doubtful; see the notes after them.", "structure": {"cell": {"a": 4.635, "c": 7.492}, "sites": [["Ce", "1a", 0, 0, 0], ["Co", "1b", 0, 0, 0.5], ["In", "1c", 0.5, 0.5, 0], ["In", "4i", 0, 0.5, 0.3089]], "relaxed_in": "r²SCAN", "starting_structure": "a measured one from the Crystallography Open Database", "slab": {"atoms": 42, "thickness_A": 14.8, "surface_cell": {"a": 6.55, "b": 9.96, "gamma": 90.0}}}, "values": {"surface_energy_J_per_m2": 0.86, "work_function_eV": 3.91, "tensile_surface_stress_averaged_over_directions_N_per_m": 1.2, "outer_atoms_move_out_from_slab_middle_A": {"In": 0.12}, "moment_within_spheres_of_topmost_atoms_μB": {"Ce": 1.09, "Co": 1.58}, "their_moment_within_spheres_in_the_crystal_μB": {"Ce": 0.98, "Co": 1.06}}, "ground_state": {"method": "r²SCAN", "program": "dft", "energy_above_hull_meV_per_atom": 0, "magnetic_order": "antiferromagnetic"}, "notes_on_the_results": {"notes": ["Those differ slightly, which adds to the error of any difference between the runs, and can by itself fail a check."]}, "run_times": {"this_property": ["The learned potential PET-OMat, first guess at the structure, which DFT may not use (14 atoms): 13 s on 4 vCPUs (AMD EPYC).", "The learned potential PET-OMat, screening and relaxations of candidate slabs, 4 runs (at most 96 atoms): from 34 s (1 face) to 5.5 min (13 faces) on 16 vCPUs (AMD EPYC), summing to 7.9 min.", "r²SCAN relaxation in a fixed cell, with its SCF unconverged (42 atoms, 24 k-points, spin-polarised, cell with vacuum): 95 s on one H100 GPU.", "r²SCAN relaxation in a fixed cell, with its SCF unconverged (28 atoms, 36 k-points, spin-polarised, cell with vacuum): 6.8 min on 16 vCPUs (AMD EPYC).", "r²SCAN relaxation in a fixed cell, 2 runs (spin-polarised, cell with vacuum): 5.4 min (28 atoms, 36 k-points, 5 steps) and 12 min (42 atoms, 24 k-points, 4 steps) on one H100 GPU.", "r²SCAN relaxation in a fixed cell (28 atoms, 36 k-points, spin-polarised, cell with vacuum, 6 steps): 2.5 h on 4 vCPUs (Intel Xeon Platinum 8488C).", "r²SCAN relaxation in a fixed cell (42 atoms, 20 k-points, spin-polarised, cell with vacuum, 4 steps): 69 min on 16 vCPUs (Intel Xeon Platinum 8488C).", "r²SCAN single point, with its SCF unconverged, 2 runs (spin-polarised, cell with vacuum): 9.5 min (28 atoms, 81 k-points) and 62 min (42 atoms, 54 k-points) on 16 vCPUs (AMD EPYC).", "r²SCAN single point, 2 runs (spin-polarised, cell with vacuum): 29 min (28 atoms, 81 k-points) and 1.7 h (42 atoms, 54 k-points) on 32 vCPUs (Intel Xeon).", "r²SCAN single point (28 atoms, 81 k-points, spin-polarised, cell with vacuum): 18 min on 16 vCPUs (Intel Xeon).", "r²SCAN single point (42 atoms, 48 k-points, spin-polarised, cell with vacuum): 2.0 min on one H100 GPU.", "r²SCAN single point, 3 runs (14 atoms, spin-polarised): from 66 s (9×9×9 k-mesh) to 3.3 min (672 k-points) on 4 vCPUs, summing to 6.7 min.", "r²SCAN single point (42 atoms, 48 k-points, spin-polarised, cell with vacuum): 4.7 min on 16 vCPUs (AMD EPYC).", "r²SCAN relaxation in a fixed cell (42 atoms, 20 k-points, spin-polarised, cell with vacuum, 6 steps): 12 s on one H100 GPU.", "Together these used 129 vCPU-hours and 21 min of an H100.", "These runs were for 5 cuts of its faces together."]}}